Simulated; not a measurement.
{"formula": "LiCe2GaS5", "space_group": "Cmc2_1", "property": "relaxed structure and formation energy", "method": {"name": "r²SCAN", "program": "dft", "known_error": "On compounds other than oxides and halides in our tests, it missed measured formation enthalpies by 0.06 eV per atom and volumes by 1.6% on average. Its competing phases and elements may have used any of our builds. Put on one zero, their energies agreed within 0.13 meV per atom in nine of ten, but about one magnetic run in fifty ended in another state."}, "notes": ["A learned potential took the relaxation's first steps, and DFT finished it. No distortion of lower symmetry was looked for, except any that an order of spins or orbitals brings, so the crystal may be unstable against one.", "The hull is built from a list of measured and predicted phases of these elements, in the same method. Most of those were relaxed by a learned potential and then loosely by DFT, which in a few left the potential's cell as it was.", "A label such as Ce1 counts that element's sites, in the structure's order.", "The formation energy is relative to bcc Li, fcc Ce, α-Ga and orthorhombic S₈.", "Our list of phases has no other structure of this formula, so none was compared.", "r²SCAN leaves the 4f electron of trivalent Ce at the Fermi level, which can make an insulator a metal. A partly filled 4f shell has several states in r²SCAN, and a calculation can end in one that is up to 0.1 eV per atom above the lowest.", "Beside the open 4f shell of trivalent Ce, Eu or Yb, the gap in r²SCAN usually opens at the 4f levels, and was 4 to 8 times too narrow in our tests on five oxides.", "r²SCAN can choose the wrong magnetic order, or give one to a crystal that really has none.", "The moment on Ce is the spin alone, without the orbital moment, which opposes the spin and is usually larger."], "caution": "Some of these results are doubtful; see the notes after them.", "values": {"formation_energy_eV_per_atom": -1.844, "energy_above_hull_meV_per_atom": 32, "cohesive_energy_eV_per_atom": 4.86, "band_gap_eV": 0.41, "gap_is_direct": false, "least_direct_gap_eV": 0.42, "density_g_per_cm3": 4.53, "volume_Å3_per_atom": 21.07, "magnetic_order": "ferromagnetic", "kind_of_order_is_decided_in_this_method": false, "net_moment_μB_per_formula_unit": 2.0, "dimensions_of_bonding": 3, "is_polar": true, "nearest_neighbours_Å": {"Ga–S": 2.27, "Li–S": 2.44, "Ce–S": 2.8}, "neighbours": {"Li": "6 S at 2.44 to 2.93 Å [LiS₆ octahedron, uneven bonds, angles 82 to 98°]", "Ce1 and Ce2": "8 S at 2.80 to 3.25 Å", "Ga": "4 S (1 at 2.27, 1 at 2.28 and 2 at 2.32 Å) [GaS₄ tetrahedron, angles 92 to 114°]", "S1": "2 Ga at 2.32 Å (114° apart), 1 Li at 2.93 Å and 2 Ce at 3.18 and 3.25 Å", "S2": "2 Li at 2.59 Å and 3 Ce (2 at 2.80 and 1 at 2.89 Å)", "S3": "1 Ga at 2.28 Å, 2 Li at 2.72 Å and 3 Ce (2 at 2.99 and 1 at 3.15 Å)", "S4": "1 Li at 2.44 Å and 4 Ce (2 at 2.88 and 2 at 2.97 Å)", "S5": "1 Ga at 2.27 Å and 4 Ce (2 at 3.00 and 2 at 3.07 Å)"}, "shortest_distances_of_other_pairs_Å": {"Li–Ga": 3.29, "Li–Ce": 3.56, "Ce–Ga": 3.76, "Li–Li": 3.89, "Ce–Ce": 3.89, "Ga–Ga": 3.89}, "lowest_mixture_of_other_formulas": [{"formula": "Ce2S3", "space_group": "Pnma", "share_of_atoms": 0.556, "formation_energy_eV_per_atom": -2.422, "structure_is_from": "the Materials Project"}, {"formula": "LiGaS2", "space_group": "Pna2_1", "share_of_atoms": 0.444, "formation_energy_eV_per_atom": -1.193, "structure_is_from": "the Materials Project"}], "energy_above_that_mixture_meV_per_atom": 32}, "structure": {"cell": {"a": 3.887, "b": 17.012, "c": 11.473}, "sites": [["Li", "4a", 0, 0.214, 0], ["Ce", "4a", 0, 0.1228, 0.3353], ["Ce", "4a", 0, 0.1346, 0.713], ["Ga", "4a", 0, 0.4349, 0.5677], ["S", "4a", 0, 0.0437, 0.962], ["S", "4a", 0, 0.2923, 0.351], ["S", "4a", 0, 0.316, 0.6597], ["S", "4a", 0, 0.3568, 0.0175], ["S", "4a", 0, 0.4986, 0.2394]], "relaxed_in": "r²SCAN", "before_relaxation": {"source": "a calculated one from the Alexandria database", "space_group": "Cmc2_1", "cell": {"a": 3.857, "b": 16.919, "c": 11.433}, "sites": [["Li", "4a", 0, 0.2135, 0], ["Ce", "4a", 0, 0.1225, 0.3359], ["Ce", "4a", 0, 0.1347, 0.7103], ["Ga", "4a", 0, 0.4345, 0.565], ["S", "4a", 0, 0.0438, 0.9561], ["S", "4a", 0, 0.2923, 0.35], ["S", "4a", 0, 0.3149, 0.6608], ["S", "4a", 0, 0.3578, 0.0179], ["S", "4a", 0, 0.4988, 0.2392]]}}, "notes_on_the_results": {"notes": ["Through its 6 S, Li shares a face with 1 Ce, edges with 2 Li, 5 Ce and 2 Ga, and corners with 5 Ce. Through its 8 S, Ce1 shares faces with 3 Ce, edges with 3 Li, 3 Ce and 2 Ga, and corners with 3 Li, 4 Ce and 2 Ga. Through its 8 S, Ce2 shares faces with 1 Li and 3 Ce, edges with 2 Li and 3 Ce, and corners with 2 Li, 4 Ce and 5 Ga. Through its 4 S, Ga shares edges with 2 Li and 2 Ce, and corners with 7 Ce and 2 Ga (Ga–S–Ga 114°).", "The magnetic order is undecided, since the lowest states are too close to rank with confidence.", "The band gap is indirect, from a point near k = (0.07, 0.52, 0.01) to the zone-boundary point k = (0, 1, 0). At their nearest, the two edges' k-points lie 0.21 Å⁻¹ apart. Both edges of the gap belong to the majority spin. The least direct gap within one spin lies at the zone-boundary point k = (0, 1, 0). Here k is in the reciprocal axes of the conventional cell."]}, "run_times": {"relaxation_and_ground_state": ["The learned potential PET-MAD, first guess at the structure, which DFT may not use (18 atoms): 16 s on 4 vCPUs (AMD EPYC).", "r²SCAN single point (18 atoms, 24 k-points, spin-polarised): 3.0 min on 4 vCPUs (Intel Xeon).", "r²SCAN single point, 21 runs (spin-polarised): from 55 s (18 atoms, 120 k-points, light settings) to 45 min (36 atoms, 72 k-points, light settings) on 16 vCPUs, summing to 4.0 h.", "r²SCAN relaxation (18 atoms, 120 k-points, spin-polarised, 7 steps): 3.7 min on 16 vCPUs (AMD EPYC).", "r²SCAN relaxation (36 atoms, 36 k-points, spin-polarised, 7 steps): 25 min on 32 vCPUs (Intel Xeon).", "r²SCAN single point (18 atoms, 120 k-points, light settings): 70 s on 4 vCPUs (Intel Xeon).", "r²SCAN single point, 4 runs (36 atoms, spin-polarised): from 2.2 min (72 k-points, light settings) to 3.3 min (60 k-points) on 16 vCPUs (Intel Xeon), summing to 11 min.", "r²SCAN relaxation, with its SCF unconverged (36 atoms, 36 k-points, spin-polarised): 6.2 min on 16 vCPUs (Intel Xeon).", "r²SCAN single point, with its SCF unconverged (36 atoms, 72 k-points, spin-polarised, light settings): 20 min on 16 vCPUs (Intel Xeon).", "r²SCAN single point with band energies, 2 runs (18 atoms, 120 k-points, spin-polarised): 5.1 min (bands at 128 k-points) and 14 min (bands at 22 k-points) on 16 vCPUs.", "Together these used 94 vCPU-hours."]}}